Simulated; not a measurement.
{"film": "amorphous In–Ga–Zn oxide (In:Ga:Zn = 2:3:1)", "defect": "none", "method": "Plane-wave PAW DFT in VASP 6.6.1, with the potentials In_d, Ga_d_GW, Zn, O and H, at 450 eV, in a periodic amorphous cell of about 72 metal atoms, made self-consistent at the one k-point (¼, ¼, ¼). Each run begins with a rough one in PBEsol, which in a charged cell gives a BRMIX warning, as it starts from neutral atoms. Every run is a single point at a structure that r²SCAN relaxed in our DFT code, in a cell that a learned potential had quenched. The O K edge is the absorption of X-rays by one O's 1s electron, in the dipole approximation, as the mean of three polarisations. The cell is made self-consistent, without spin, with a whole 1s electron or half of one taken from that O and from the cell, in the meta-GGA r²SCAN or LAK. With that density held, the empty levels are found at four special k-points. A line's energy is its level, plus the cost in total energy of the whole hole in the same functional, plus one constant for each method, which puts crystalline ZnO's highest peak at 537.6 eV, the median of seven published spectra, which span 1.1 eV. Lines are Gaussians, 1 eV wide at half height, and there are no vibrations or excitations of a second electron. Everything is for 528 to 548 eV. The edge is where the cross-section first reaches 0.25 Mb, the mean energy is weighted by it, and a peak is a maximum that stands out by 3% of the highest. An initial-state shift is the depth of r²SCAN's 1s level with no hole, less the mean in the perfect cell. The O were drawn at random. In, Ga and Zn count as bonded to O within 2.65, 2.35 and 2.5 Å, and to H within 2.45, 2.2 and 2.25, and H to O within 1.3.", "film's_making": "The film is modelled by 8 cubic, periodic and stoichiometric cells of 174 atoms, with no surface and no hydrogen of their own. A learned potential cooled each from a melt, at 10 K/ps from 1,900 to 700 K, at no pressure. r²SCAN relaxed the cells to zero pressure, though a cube keeps a shear stress of about 1 GPa, and aged them: it put a vacancy (neutral, and +2) or a proton at each O, or a hydride beside each metal atom, relaxed, undid that and relaxed again, and kept any form that was over 0.04 eV lower with no O–O or metal–metal bond. A wider search can still find lower ones. A sputtered or ALD film isn't made so, and its structure may differ.", "known_errors": "At three sites in r²SCAN with a whole hole, a 3×3×3 mesh in place of the four k-points changed the cross-section by 1% on average, and moved the edge and peaks by at most 0.1 eV, though a faint peak can come or go. No larger cell was tried, and no second code has repeated a spectrum.", "lab_check": "Six measured peaks of crystalline β-Ga₂O₃, In₂O₃ and Mg(OH)₂ were compared with our nearest ones. On the scale that we had fixed beforehand, from the highest peaks of ZnO and MgO, r²SCAN's with a whole hole were 1.0 eV off on average, or 30% of the peaks' spacing, which misses our bar of 15%. That matched different peaks of MgO, so after seeing the spectra we set the scale here on ZnO alone. On it the miss is 0.5 eV (15%) with a whole hole in either functional, which is no fresh test. Half a hole does as well on the oxides, but gives no separate first peak in the hydroxide. The heights weren't checked, and we found no measured spectrum of a film like these or of a defect.", "series": "O K edges: perfect cells of amorphous In–Ga–Zn oxide (In:Ga:Zn = 2:3:1)", "cell": {"name": "cell 8", "atoms": "In24 Ga36 Zn12 O102", "side_Å": 12.92, "film's_density_g/cm³": 5.81}, "atoms": [{"O": "atom 78", "neighbours_(and_how_many_O_each_metal_has)": "Ga at 1.85 Å (5 O), Ga at 1.87 Å (5 O), In at 2.21 Å (5 O)", "initial-state_shift_in_r²SCAN_eV": -0.1, "cross-section_in_Mb_at_every_0.5_eV_from_528_eV": {"r²SCAN, whole hole": "0.00 0.00 0.00 0.00 0.00 0.00 0.02 0.06 0.16 0.30 0.47 0.68 0.88 0.93 0.76 0.63 0.63 0.62 0.66 0.79 0.95 1.12 1.28 1.26 0.96 0.67 0.53 0.44 0.37 0.33 0.30 0.28 0.27 0.24 0.24 0.29 0.31 0.28 0.27 0.31 0.35"}, "peaks_in_eV_(and_Mb)": {"r²SCAN, whole hole": "534.3 (0.94), 539.2 (1.31), 545.9 (0.31)", "r²SCAN, half a hole": "534.4 (0.86), 539.4 (1.61), 545.4 (0.36)", "LAK, whole hole": "534.3 (0.89), 539.2 (1.26), 545.8 (0.31)"}, "edge_eV": {"r²SCAN, whole hole": 532.32, "r²SCAN, half a hole": 532.2, "LAK, whole hole": 532.31}, "mean_energy_eV": {"r²SCAN, whole hole": 538.72, "r²SCAN, half a hole": 539.12, "LAK, whole hole": 538.73}}, {"O": "atom 165", "neighbours_(and_how_many_O_each_metal_has)": "Ga at 1.90 Å (4 O), Ga at 1.90 Å (4 O), Zn at 2.00 Å (4 O), Zn at 2.15 Å (4 O)", "initial-state_shift_in_r²SCAN_eV": 0.87, "cross-section_in_Mb_at_every_0.5_eV_from_528_eV": {"r²SCAN, whole hole": "0.00 0.00 0.00 0.00 0.00 0.00 0.00 0.00 0.02 0.08 0.20 0.38 0.64 0.98 1.27 1.34 1.26 1.15 1.06 0.96 0.83 0.76 0.73 0.64 0.62 0.70 0.74 0.64 0.49 0.40 0.37 0.34 0.29 0.27 0.27 0.27 0.27 0.27 0.25 0.24 0.25"}, "peaks_in_eV_(and_Mb)": {"r²SCAN, whole hole": "535.4 (1.34), 540.9 (0.74)", "r²SCAN, half a hole": "535.9 (1.28), 540.9 (1.00)", "LAK, whole hole": "535.2 (1.30), 540.9 (0.73)"}, "edge_eV": {"r²SCAN, whole hole": 533.15, "r²SCAN, half a hole": 533.22, "LAK, whole hole": 533.06}, "mean_energy_eV": {"r²SCAN, whole hole": 538.66, "r²SCAN, half a hole": 539.13, "LAK, whole hole": 538.61}}, {"O": "atom 98", "neighbours_(and_how_many_O_each_metal_has)": "Ga at 1.81 Å (4 O), In at 2.11 Å (6 O), In at 2.15 Å (5 O)", "initial-state_shift_in_r²SCAN_eV": 0.2, "cross-section_in_Mb_at_every_0.5_eV_from_528_eV": {"r²SCAN, whole hole": "0.00 0.00 0.00 0.00 0.00 0.00 0.02 0.07 0.19 0.43 0.78 1.14 1.17 1.00 0.89 0.79 0.76 0.69 0.59 0.60 0.70 0.72 0.65 0.56 0.51 0.52 0.53 0.53 0.55 0.49 0.35 0.28 0.26 0.26 0.28 0.29 0.26 0.25 0.26 0.32 0.40"}, "peaks_in_eV_(and_Mb)": {"r²SCAN, whole hole": "533.8 (1.21), 538.3 (0.73), 542.0 (0.55), 545.3 (0.29)", "r²SCAN, half a hole": "534.4 (1.07), 538.5 (0.85), 541.8 (0.73)", "LAK, whole hole": "533.7 (1.19), 538.3 (0.69), 545.3 (0.29)"}, "edge_eV": {"r²SCAN, whole hole": 532.15, "r²SCAN, half a hole": 532.13, "LAK, whole hole": 532.13}, "mean_energy_eV": {"r²SCAN, whole hole": 538.27, "r²SCAN, half a hole": 538.59, "LAK, whole hole": 538.25}}, {"O": "atom 85", "neighbours_(and_how_many_O_each_metal_has)": "Ga at 1.79 Å (4 O), In at 2.08 Å (5 O), In at 2.11 Å (6 O)", "initial-state_shift_in_r²SCAN_eV": -0.03, "cross-section_in_Mb_at_every_0.5_eV_from_528_eV": {"r²SCAN, whole hole": "0.00 0.00 0.00 0.00 0.00 0.01 0.04 0.12 0.24 0.37 0.56 0.92 1.16 1.17 1.01 0.74 0.59 0.57 0.67 0.82 0.79 0.69 0.59 0.47 0.41 0.45 0.53 0.58 0.57 0.49 0.39 0.33 0.30 0.31 0.31 0.29 0.30 0.32 0.33 0.33 0.33"}, "peaks_in_eV_(and_Mb)": {"r²SCAN, whole hole": "534.2 (1.18), 537.6 (0.84), 541.7 (0.59)", "r²SCAN, half a hole": "534.7 (1.23), 537.8 (1.02), 541.6 (0.76)", "LAK, whole hole": "534.1 (1.11), 537.6 (0.82), 541.6 (0.54)"}, "edge_eV": {"r²SCAN, whole hole": 532.04, "r²SCAN, half a hole": 532.18, "LAK, whole hole": 532.0}, "mean_energy_eV": {"r²SCAN, whole hole": 538.47, "r²SCAN, half a hole": 538.8, "LAK, whole hole": 538.43}}, {"O": "atom 99", "neighbours_(and_how_many_O_each_metal_has)": "Ga at 1.84 Å (4 O), In at 2.10 Å (5 O), In at 2.18 Å (6 O)", "initial-state_shift_in_r²SCAN_eV": -0.38, "cross-section_in_Mb_at_every_0.5_eV_from_528_eV": {"r²SCAN, whole hole": "0.00 0.00 0.00 0.00 0.00 0.01 0.03 0.10 0.26 0.53 0.86 1.15 1.25 1.06 0.70 0.56 0.52 0.47 0.51 0.60 0.64 0.60 0.55 0.60 0.71 0.69 0.55 0.47 0.45 0.44 0.43 0.39 0.37 0.37 0.41 0.45 0.40 0.34 0.34 0.36 0.41"}, "peaks_in_eV_(and_Mb)": {"r²SCAN, whole hole": "533.9 (1.25), 537.9 (0.64), 540.2 (0.72), 545.5 (0.45)", "r²SCAN, half a hole": "534.1 (1.26), 537.9 (0.78), 540.2 (0.90), 545.2 (0.52)", "LAK, whole hole": "533.8 (1.21), 538.1 (0.60), 540.1 (0.70), 545.5 (0.44)"}, "edge_eV": {"r²SCAN, whole hole": 531.97, "r²SCAN, half a hole": 531.97, "LAK, whole hole": 531.86}, "mean_energy_eV": {"r²SCAN, whole hole": 538.66, "r²SCAN, half a hole": 538.93, "LAK, whole hole": 538.63}}, {"O": "atom 130", "neighbours_(and_how_many_O_each_metal_has)": "Ga at 1.83 Å (4 O), Ga at 1.86 Å (4 O), Ga at 1.92 Å (5 O)", "initial-state_shift_in_r²SCAN_eV": 0.23, "cross-section_in_Mb_at_every_0.5_eV_from_528_eV": {"r²SCAN, whole hole": "0.00 0.00 0.00 0.00 0.00 0.00 0.00 0.02 0.06 0.13 0.23 0.36 0.54 0.66 0.79 0.97 1.04 1.11 1.18 1.21 1.22 1.04 0.86 0.82 0.71 0.56 0.47 0.40 0.42 0.49 0.50 0.46 0.43 0.40 0.33 0.29 0.27 0.26 0.26 0.26 0.27"}, "peaks_in_eV_(and_Mb)": {"r²SCAN, whole hole": "537.8 (1.24), 542.8 (0.51)", "r²SCAN, half a hole": "538.0 (1.46), 542.7 (0.66)", "LAK, whole hole": "537.8 (1.18), 542.9 (0.51)"}, "edge_eV": {"r²SCAN, whole hole": 533.09, "r²SCAN, half a hole": 533.27, "LAK, whole hole": 533.11}, "mean_energy_eV": {"r²SCAN, whole hole": 538.99, "r²SCAN, half a hole": 539.53, "LAK, whole hole": 539.01}}, {"O": "atom 74", "neighbours_(and_how_many_O_each_metal_has)": "Ga at 1.86 Å (4 O), Zn at 1.88 Å (4 O), In at 2.10 Å (6 O)", "initial-state_shift_in_r²SCAN_eV": -0.19, "cross-section_in_Mb_at_every_0.5_eV_from_528_eV": {"r²SCAN, whole hole": "0.00 0.00 0.00 0.00 0.00 0.01 0.03 0.08 0.21 0.39 0.60 0.93 1.10 1.02 1.02 1.03 0.95 0.80 0.69 0.61 0.60 0.68 0.68 0.55 0.47 0.43 0.41 0.40 0.38 0.37 0.37 0.31 0.26 0.27 0.30 0.30 0.31 0.33 0.39 0.43 0.46"}, "peaks_in_eV_(and_Mb)": {"r²SCAN, whole hole": "534.0 (1.10), 538.7 (0.70)", "r²SCAN, half a hole": "534.7 (1.21), 538.5 (0.96)", "LAK, whole hole": "533.9 (1.08), 538.7 (0.68)"}, "edge_eV": {"r²SCAN, whole hole": 532.12, "r²SCAN, half a hole": 532.2, "LAK, whole hole": 532.07}, "mean_energy_eV": {"r²SCAN, whole hole": 538.4, "r²SCAN, half a hole": 538.66, "LAK, whole hole": 538.38}}, {"O": "atom 87", "neighbours_(and_how_many_O_each_metal_has)": "Ga at 1.87 Å (4 O), Ga at 1.87 Å (4 O), Ga at 1.92 Å (4 O)", "initial-state_shift_in_r²SCAN_eV": 0.55, "cross-section_in_Mb_at_every_0.5_eV_from_528_eV": {"r²SCAN, whole hole": "0.00 0.00 0.00 0.00 0.00 0.00 0.00 0.01 0.03 0.09 0.21 0.41 0.72 1.12 1.34 1.36 1.34 1.13 0.91 0.80 0.68 0.58 0.54 0.56 0.64 0.59 0.45 0.39 0.43 0.47 0.44 0.40 0.39 0.35 0.32 0.32 0.35 0.36 0.37 0.37 0.37"}, "peaks_in_eV_(and_Mb)": {"r²SCAN, whole hole": "535.7 (1.37), 540.1 (0.64), 542.5 (0.47)", "r²SCAN, half a hole": "536.5 (1.45), 539.9 (0.86), 542.2 (0.62)", "LAK, whole hole": "535.7 (1.37), 540.1 (0.62), 542.5 (0.44)"}, "edge_eV": {"r²SCAN, whole hole": 533.12, "r²SCAN, half a hole": 533.25, "LAK, whole hole": 533.11}, "mean_energy_eV": {"r²SCAN, whole hole": 538.84, "r²SCAN, half a hole": 539.29, "LAK, whole hole": 538.8}}], "mean_spectrum_of_those_atoms": {"cross-section_in_Mb_at_every_0.5_eV_from_528_eV": {"r²SCAN, whole hole": "0.00 0.00 0.00 0.00 0.00 0.00 0.02 0.06 0.15 0.29 0.49 0.75 0.93 0.99 0.97 0.93 0.89 0.82 0.78 0.80 0.80 0.77 0.74 0.68 0.63 0.58 0.53 0.48 0.46 0.43 0.39 0.35 0.32 0.31 0.31 0.31 0.31 0.30 0.31 0.33 0.35", "r²SCAN, half a hole": "0.00 0.00 0.00 0.00 0.00 0.01 0.04 0.09 0.17 0.26 0.41 0.60 0.80 0.93 0.94 0.95 0.96 0.92 0.93 0.97 0.99 0.96 0.92 0.89 0.85 0.77 0.70 0.66 0.62 0.57 0.49 0.44 0.41 0.39 0.38 0.37 0.36 0.34 0.35 0.38 0.39", "LAK, whole hole": "0.00 0.00 0.00 0.00 0.00 0.01 0.02 0.07 0.16 0.30 0.51 0.76 0.91 0.96 0.94 0.90 0.86 0.79 0.75 0.76 0.77 0.75 0.71 0.65 0.60 0.55 0.51 0.47 0.44 0.42 0.39 0.34 0.32 0.30 0.30 0.31 0.30 0.30 0.30 0.33 0.35"}, "peaks_in_eV_(and_Mb)": {"r²SCAN, whole hole": "534.6 (0.99)", "r²SCAN, half a hole": "535.8 (0.96), 537.9 (0.99)", "LAK, whole hole": "534.6 (0.97)"}, "edge_eV": {"r²SCAN, whole hole": 532.38, "r²SCAN, half a hole": 532.45, "LAK, whole hole": 532.33}, "mean_energy_eV": {"r²SCAN, whole hole": 538.63, "r²SCAN, half a hole": 539.01, "LAK, whole hole": 538.61}}, "run_times": ["r²SCAN ground state, with core levels and field gradients, in VASP (174 atoms): 685 s on 16 vCPUs (Intel Xeon).", "r²SCAN single point with a core hole, and its absorption at that density, in VASP, 8 runs (174 atoms): 1,935 to 3,550 s each on 16 vCPUs (AMD EPYC, Intel Xeon).", "r²SCAN single point with half a core hole, and its absorption at that density, in VASP, 8 runs (174 atoms): 1,890 to 3,061 s each on 16 vCPUs (AMD EPYC, Intel Xeon).", "LAK single point with a core hole, and its absorption at that density, in VASP, 8 runs (174 atoms): 1,985 to 2,968 s each on 16 vCPUs (AMD EPYC, Intel Xeon).", "LAK ground state, with core levels and field gradients, in VASP (174 atoms): 746 s on 16 vCPUs (AMD EPYC)."]}